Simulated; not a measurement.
{"title": "A matched pair for the selective deposition of Mo: MoCl₅, with BuSH as the inhibitor, on Mo(110) and on H-terminated SiC", "precursor": "MoCl₅ [molybdenum pentachloride]", "inhibitor": "BuSH [butanethiol]", "co-reactant": "H₂ [hydrogen]", "series": ["Selective deposition: MoCl₅ [molybdenum pentachloride], after BuSH [butanethiol], on two surfaces. The first is bare Mo(110), and the second is each member in turn"], "method": "Plane-wave PAW DFT, on periodic slabs. Learned potentials quenched any glass and proposed the poses and paths, and r²SCAN+rVV10 refined the lowest, so it gives the structures, bond lengths and charges. The other functionals' energies are single points on those structures, with hybrids only where the slab has a gap. A lower pose or path may exist, and only a few sorts of first reaction were searched. On a layer those were up to three sorts at what is left of the surface, and one attack on the inhibitor.", "known_errors": "Such calculations failed our test of whether they predict a measured selectivity. A kinetic rule, which we fixed beforehand, turned their energies into a call of growth on one surface, on the other, or with no selectivity. It was right for 22 of 50 published cases (44%), where always saying “no selectivity” is right for 25. Of the 25 selective cases it got 6 and had 3 backwards, and it called 9 of the other 25 selective. Where all the functionals agreed it was right for 19 of 38. On 24 further cases it got 11, as does that same guess. This tests the slabs, the energies and that rule together, and says nothing of any one energy's accuracy. The simpler comparisons of rates that are given here weren't tested themselves, and neither they nor the methods' agreement should be read as a forecast of whether or where a film grows. Each surface is one small, ideal patch, which is taken to stay as it is. A rate is that of the most reactive site that was found, however scarce, so a face with few such sites can seem as reactive as one with many. Steps, grain boundaries, dirt, later reactions, the precursor's decomposition in the gas and the growth of nuclei are left out, so a ratio of first steps' rates isn't a film's selectivity. This method's transition states missed our check against measurements: r²SCAN+rVV10 put 18 of 19, mostly of small molecules on silicon and metals, lower against the gas than experiments do, and was off by 0.38 eV on average (76% of their mean size, or 3.7 decades in a rate at 250 °C), and rev-vdW-DF2 by 0.30 eV (59%). A second check judged r²SCAN+rVV10's mean errors by pass marks that we fixed beforehand. Its measurements are mostly of small molecules, and its desorptions mostly of weakly bound ones, near 200 K. The 55 free-energy barriers to desorption from metals were 22% off, mostly too high, which passes, but is no better than guessing one value for all (rev-vdW-DF2 was 30% off, mostly too low, and misses). Without Au and Ag r²SCAN+rVV10's error is 32%, which would miss. The 31 on bare oxides and graphite were 18% off, which passes (rev-vdW-DF2 was 29% off, and misses). The 20 prefactors of desorption were 1.5 decades off, mostly too high, which only just passes, but is no better than guessing one value for all. The 16 free-energy barriers to a first reaction on metals were 26% off, mostly too low, which misses (rev-vdW-DF2 was 26% off, mostly too low, and misses). The 14 free-energy barriers to a layer's decomposition on metals were 51% off, mostly too high, which misses, and is no better than guessing one value for all (rev-vdW-DF2 was 50% off, and misses). The worst was four times too high, in a perfect layer that left its fragments no free site, and 3 more layers gave no value. The 10 chances that a precursor reacts at a collision were 4.2 decades off, too high in 8, which misses, and is no better than guessing one value for all (rev-vdW-DF2 was 4.0 decades off, too high in 8, and misses). About half of those references are our estimates from the dose that saturates a face, whereas the calculation is for its best site. The 12 chances that H₂ or CH₄ reacts at a collision with a metal were 1.6 decades off, too high in 12, which passes (rev-vdW-DF2 was 1.0 decades off, too high in 10, and passes). The 43 full layers' densities were 27% off, which misses. On metals the outcome was right for 42 of 43 molecules that react on heating, and 18 of 27 that leave whole, which misses. Another 5 of its slowest cases hadn't ended. No rate was checked for a precursor of Mo, Ru or Hf, on a native oxide, or for any precursor on a layer.", "definitions": "Energies are electronic ones, in eV, with no zero-point term. A binding energy, a top and a reaction energy count from the surface and the molecule apart, and are negative where they lie lower. A reaction's top is its highest saddle, or what stands in for one, and its products may lie higher still. Its barrier is that top above the whole molecule's bound state, as it's given. No barrier was searched between that state and the gas or a path's start, so the desorption barrier is taken as the binding's size. A reaction's values are those of the site where its path was followed, and its product may lie lower at another. A table of the fastest reaction's rates takes each method's own fastest at each temperature. But on a layer each reaction's way in from the gas was followed too, and gives the top where it's the harder step. A layer's loss counts from the intact layer, with any co-reactant apart. It's that of one of the better-held molecules, so a weaker one may go sooner, and the last ones later. A method that has no value for it is given r²SCAN+rVV10's in the fates. Those and the uptakes are a freshly dosed layer's, before any co-reactant. A star marks what is bound to the surface, and ·H a molecule or ligand that has taken up a hydrogen.", "rates": {"about": "Rates are by transition-state theory, from each named method's energies on r²SCAN+rVV10's structures, with a value for each temperature. The spread is the range of the methods' logarithms. rev-vdW-DF2 and optB88-vdW are close kin, so their agreement shows little. Gases are ideal, with their translation, rigid rotation, symmetry number and spin. Calculated vibrations are r²SCAN+rVV10's harmonic ones, of the whole molecule and of the surface's light atoms that it engages. A small imaginary one counts as real, and any under 50 cm⁻¹ is raised to that. Vibrations from the clean face are r²SCAN+rVV10's harmonic ones for the same sort of state without the inhibitor, so they leave out any entropy that crowding takes. Estimated vibrations come from a rule of ours, which turns a gas's rigid motions into soft vibrations and is fitted to calculated ones, so their prefactors are only typical ones. On 919 calculated states, most of them outside that fit, it misses the free energy's thermal part by 12% on average (about 13-fold in a rate at 280 °C), and by far more with bulky ligands, so it's shifted to match a like calculated state where there is one. Every site is taken to cover 0.2 nm², to match the calculated one, to ignore its neighbours and to trap each molecule that strikes it while it's empty. Desorption follows from that by detailed balance. “At once” marks a constant over kT/h, about 10¹³ s⁻¹, where this theory fails and no spread is given. A reaction's rate is how fast an unreacted site is converted for good, if that were its only reaction. A product can fall back until its by-product leaves, or until a further step uses it up, which is assumed to take a second. Only the time that a site spends unreacted is counted, unless a reaction's note says otherwise, so a rate can exceed that step's. A reaction with no barrier, whose product lies below the bound molecule, is taken straight from the gas, with no wait as that molecule, so its rate is an upper limit. A layer's group that leaves as a molecule counts as lost only once it's in the gas. An H atom that splits off an arriving molecule on a metal is assumed not to return. The rate includes the wait for a molecule, so it can't exceed the collisions, and methods that all reach that limit may still differ on the barrier. Tunnelling, other conformers and a weakly bound molecule's free gliding are left out, so the spread isn't the whole error. These are single steps on an ideal face, and not rates of growth.", "celsius": [250, 400, 550], "pressures_Pa": {"precursor": 10, "inhibitor": 100, "co-reactant": 100}}, "surfaces": {"Mo(110)": {"is": "bare Mo(110)", "work_function_eV": {"r²SCAN+rVV10": 4.74}}, "H-terminated SiC": {"is": "4H-SiC(0001), with one H on each top Si atom", "note": "It ends on a hexagonally stacked bilayer, which is one of this polytype's two sorts of terrace.", "slab's_band_edges_from_the_vacuum_eV": {"r²SCAN+rVV10": {"highest_filled": -6.14, "lowest_empty": -3.3}, "HSE06-D3(BJ)": {"highest_filled": -6.51, "lowest_empty": -3.08}}}}, "precursor_on_the_clean_surfaces": {"Mo(110)": {"doubts": ["Some of these results are doubtful; see the notes after them."], "whole_molecule": {"held_by": "4 bonds between its Mo and the face's Mo and 8 bonds between its Cl and the face's Mo", "shortest_distances_Å": {"its Mo to the face's Mo": 2.58, "its Cl to the face's Mo": 2.41}, "its_most_stretched_bond": "Mo–Cl, by 16%", "bader_charge_of_the_bound_molecule_e": -1.8, "binding_energy_eV": {"r²SCAN+rVV10": -6.78, "rev-vdW-DF2": -6.31, "optB88-vdW": -6.23, "spread": "0.55 eV (8%)"}, "vibrations": "calculated", "desorption": {"log10_prefactor_per_second_at_400_C": 17.4, "log10_rate_constant_per_second": {"r²SCAN+rVV10": [-46.6, -32.3, -23.3], "rev-vdW-DF2": [-42.0, -28.8, -20.4], "optB88-vdW": [-41.3, -28.2, -19.9], "spread": [5.3, 4.1, 3.4]}}}, "fastest_reaction_by_r²SCAN+rVV10_at_400_C": {"equation": "MoCl₅ → MoCl₄* + Cl*", "doubts": ["Some of these results are doubtful; see the notes after them."], "sort": "scission of its Mo–Cl bond", "bader_charge_of_the_gas's_atoms_at_its_end_e": -2.19, "reaction_energy_eV": {"r²SCAN+rVV10": -7.56, "rev-vdW-DF2": -6.98, "optB88-vdW": -6.85, "spread": "0.71 eV (9%)"}, "vibrations": "calculated", "notes_on_the_results": {"doubts": ["No barrier was found on the path to its product, so its rate is an upper limit."]}}, "notes_on_the_results": {"doubts": ["The search for poses also met a reacted state (MoCl₅ → MoCl₃* + Cl* + Cl*) at about -7.7 eV in r²SCAN+rVV10, below the bound molecule and every product on the surface that is given. No path to it is given, so the molecule may be held more firmly than these values and rates suggest."]}}, "H-terminated SiC": {"cell": "0.98 nm², 120 atoms before the gas, 1×1 k-points and 510 eV", "whole_molecule": {"held_by": "no bond or hydrogen bond, going by distances", "shortest_distances_Å": {"its Cl to the face's H": 2.92}, "bader_charge_of_the_bound_molecule_e": -0.03, "binding_energy_eV": {"r²SCAN+rVV10": -0.36, "rev-vdW-DF2": -0.35, "optB88-vdW": -0.49, "HSE06-D3(BJ)": -0.56, "spread": "0.21 eV (58%)"}, "vibrations": "calculated", "desorption": {"log10_rate_constant_per_second": {"r²SCAN+rVV10": ["at once", "at once", "at once"], "rev-vdW-DF2": ["at once", "at once", "at once"], "optB88-vdW": [12.9, "at once", "at once"], "HSE06-D3(BJ)": [12.2, 13.1, "at once"]}}}, "fastest_reaction_by_r²SCAN+rVV10_at_400_C": {"equation": "Si–H* + MoCl₅ → Si–Cl* + MoHCl₄", "sort": "a swap of its Cl for the hydrogen of the face's Si–H", "lengths_at_its_top_Å": {"Si–H, parting": 1.89, "Si–Cl, forming": 2.75, "Mo–H, forming": 1.9}, "reaction_energy_with_the_by_product_in_the_gas_eV": {"r²SCAN+rVV10": -0.32, "rev-vdW-DF2": -0.23, "optB88-vdW": -0.22, "HSE06-D3(BJ)": -0.52, "spread": "0.30 eV (94%)"}, "desorption_barrier_of_the_by_product_eV": {"r²SCAN+rVV10": 0.38, "rev-vdW-DF2": 0.34, "optB88-vdW": 0.48, "HSE06-D3(BJ)": 0.56, "spread": "0.22 eV (58%)"}, "vibrations": "calculated", "log10_prefactor_per_second_at_400_C": 11.9}, "other_reactions": [{"equation": "Si–H* + MoCl₅ → Si–MoCl₄* + HCl", "doubts": ["Some of these results are doubtful; see the notes after them."], "r²SCAN+rVV10": {"reaction_energy_with_the_by_product_in_the_gas_eV": 1.62}, "notes_on_the_results": {"doubts": ["Its top is a constrained structure, and no saddle."]}}]}}, "inhibitor_on_the_clean_surfaces": {"Mo(110)": {"whole_molecule": {"held_by": "2 bonds between its S and the face's Mo", "shortest_distances_Å": {"its S to the face's Mo": 2.42}, "bader_charge_of_the_bound_molecule_e": -0.24, "binding_energy_eV": {"r²SCAN+rVV10": -2.05, "rev-vdW-DF2": -1.85, "optB88-vdW": -1.84, "spread": "0.21 eV (10%)"}, "vibrations": "calculated", "desorption": {"log10_prefactor_per_second_at_400_C": 17.8, "log10_rate_constant_per_second": {"r²SCAN+rVV10": [-0.9, 3.3, 5.9], "rev-vdW-DF2": [1.0, 4.8, 7.1], "optB88-vdW": [1.1, 4.9, 7.2], "spread": [2.0, 1.6, 1.3]}}}, "fastest_reaction_by_r²SCAN+rVV10_at_400_C": {"equation": "BuSH → C₄H₉S* + H*", "sort": "a reaction in which its S–H bond parts", "lengths_at_its_top_Å": {"S–H, parting": 1.41}, "bader_charge_of_the_gas's_atoms_at_its_end_e": -1.1, "reaction_energy_eV": {"r²SCAN+rVV10": -3.77, "rev-vdW-DF2": -3.44, "optB88-vdW": -3.4, "spread": "0.37 eV (10%)"}, "vibrations": "calculated and estimated", "log10_prefactor_per_second_at_400_C": 12.4}, "other_reactions": [{"equation": "BuSH → SBu* + H*, by S–H scission", "r²SCAN+rVV10": {"reaction_energy_eV": -3.78}}, {"equation": "BuSH → C₄H₉S* + H*, by C–H scission", "r²SCAN+rVV10": {"reaction_energy_eV": -2.39}}]}, "H-terminated SiC": {"cell": "0.98 nm², 120 atoms before the gas, 1×1 k-points and 510 eV", "whole_molecule": {"held_by": "no bond or hydrogen bond, going by distances", "shortest_distances_Å": {"its H to the face's H": 2.28}, "bader_charge_of_the_bound_molecule_e": -0.01, "binding_energy_eV": {"r²SCAN+rVV10": -0.37, "rev-vdW-DF2": -0.37, "optB88-vdW": -0.51, "HSE06-D3(BJ)": -0.5, "ωB97M-V": -0.46, "spread": "0.14 eV (38%)"}, "vibrations": "calculated", "desorption": {"log10_rate_constant_per_second": {"r²SCAN+rVV10": ["at once", "at once", "at once"], "rev-vdW-DF2": ["at once", "at once", "at once"], "optB88-vdW": [12.6, "at once", "at once"], "HSE06-D3(BJ)": [12.7, "at once", "at once"], "ωB97M-V": [13.0, "at once", "at once"]}}}, "fastest_reaction_by_r²SCAN+rVV10_at_400_C": {"equation": "Si–H* + BuSH → Si–SBu* + H₂", "sort": "coupling of its S–H with the face's Si–H, which frees H₂", "lengths_at_its_top_Å": {"Si–H, parting": 1.77, "S–H, parting": 1.51, "H–H, forming": 1.11, "S–Si, forming": 2.54}, "reaction_energy_with_the_by_product_in_the_gas_eV": {"r²SCAN+rVV10": -0.49, "rev-vdW-DF2": -0.49, "optB88-vdW": -0.58, "HSE06-D3(BJ)": -0.61, "ωB97M-V": -0.53, "spread": "0.12 eV (24%)"}, "desorption_barrier_of_the_by_product_eV": {"r²SCAN+rVV10": 0.04, "rev-vdW-DF2": 0.05, "optB88-vdW": 0.07, "HSE06-D3(BJ)": 0.06, "ωB97M-V": 0.06, "spread": "0.03 eV"}, "vibrations": "calculated", "log10_prefactor_per_second_at_400_C": 11.8}}}, "inhibitor_layers": {"Mo(110)": {"form": "a layer of C₄H₉S from BuSH, held by S–Mo bonds (BuSH → C₄H₉S* + ½ H₂)", "molecules_in_the_cell": 9, "molecules_per_nm2": 5.9, "height_Å": 7.8, "bonds_to_the_face": {"S–Mo": {"for_each_molecule": 3.0, "mean_Å": 2.52}}, "share_of_the_face_hidden_from_above": 1.0, "widest_opening_from_above_Å": 0.0, "widest_opening_with_one_missing_Å": 0.5, "energy_of_adding_the_first_eV": {"r²SCAN+rVV10": -3.02, "rev-vdW-DF2": -2.81, "optB88-vdW": -2.8, "spread": "0.22 eV (7%)"}, "loss_by_heat": {"equation": "C₄H₉S* → C₄H₉* + S*", "doubts": ["Some of these results are doubtful; see the notes after them."], "reaction_energy_eV": {"r²SCAN+rVV10": -0.21, "rev-vdW-DF2": -0.24, "optB88-vdW": -0.14, "spread": "0.10 eV (48%)"}, "vibrations": "calculated and estimated", "notes_on_the_results": {"doubts": ["By r²SCAN+rVV10 at 400 °C its product mostly falls back, so its rate of crossing is an upper limit on its decomposing by this path.", "In C₄H₉S* → C₄H₉* + S* nothing was followed to the gas. Its products were reached by no joined path, and may still lie far above their lowest places. So the molecule may decompose nearly as fast as it crosses that top.", "Its reaction energy is that of a lower form of the product, to which no way was calculated.", "The layer is crowded, in that its weakest molecule gains 0.7 eV less than a lone one in r²SCAN+rVV10. Any one molecule's loss can relieve that, so a fast loss may only thin the layer."]}}, "loss_by_H₂": {"equation": "C₄H₉S* + H₂ → BuSH + H*", "doubts": ["Some of these results are doubtful; see the notes after them."], "reaction_energy_with_the_by_product_in_the_gas_eV": {"r²SCAN+rVV10": 1.88, "rev-vdW-DF2": 1.78, "optB88-vdW": 2.0, "spread": "0.22 eV (12%)"}, "vibrations": "calculated", "log10_rate_per_molecule_per_second": {"r²SCAN+rVV10": [-10.2, -4.6, -2.1], "rev-vdW-DF2": [-7.8, -3.8, -1.6], "optB88-vdW": [-9.7, -5.4, -2.9], "spread": [2.4, 1.6, 1.3]}, "notes_on_the_results": {"doubts": ["Its saddle is that of one stage of the reaction, and wasn't joined to the reactants and the product, so a higher one may lie on the way.", "The saddle relaxes back to a split H₂, whose energy is known only in r²SCAN+rVV10. The other methods' rates shift that by their median difference in 35 like losses on this face.", "This is of H₂'s binding. No bound state of the whole molecule was found.", "The layer is crowded, in that its weakest molecule gains 0.7 eV less than a lone one in r²SCAN+rVV10. Any one molecule's loss can relieve that, so a fast loss may only thin the layer."]}}}, "H-terminated SiC": {"no_layer": "No layer was built, since by r²SCAN+rVV10 the whole molecule leaves within a second even at 100 °C, and no reaction that was found would leave a lasting product within an hour at 1 kPa and up to 400 °C."}}, "precursor_on_a_full_layer": {"Mo(110)": {"note": "These take the layer as given, though r²SCAN+rVV10 doesn't show it to stay at 250 or 400 or 550 °C.", "cell": "1.54 nm², with 214 atoms in the slab and its layer, 2×2 k-points and a cutoff of 510 eV", "doubts": ["Some of these results are doubtful; see the notes after them."], "whole_molecule": {"held_by": "the charge that it has traded with the surface, with no bond or hydrogen bond, going by distances", "shortest_distances_Å": {"its Mo to an inhibitor's H": 2.75}, "height_of_its_Mo_above_the_undisturbed_layer's_highest_heavy_atom_Å": 2.9, "bader_charge_of_the_bound_molecule_e": -0.74, "binding_energy_eV": {"r²SCAN+rVV10": -1.75, "rev-vdW-DF2": -1.33, "optB88-vdW": -1.53, "spread": "0.42 eV (24%)"}, "vibrations": "estimated", "desorption": {"log10_prefactor_per_second_at_400_C": 16.8, "log10_rate_constant_per_second": {"r²SCAN+rVV10": [1.4, 4.8, 7.0], "rev-vdW-DF2": [5.4, 8.0, 9.6], "optB88-vdW": [3.5, 6.5, 8.4], "spread": [4.0, 3.2, 2.6]}}}, "notes_on_the_results": {"doubts": ["The whole precursor binds more strongly once it has entered between the inhibitors, which is listed as a reaction.", "The bound precursor is partly or wholly an ion, with no bond to the face or the layer. Such ions repel, so this binding holds only for about one to a cell, and doesn't show that they would fill the sites. No hybrid checked that transfer of charge, which semilocal functionals tend to overstate."]}}}, "precursor_on_a_layer_with_one_molecule_missing": {"Mo(110)": {"note": "These take the layer as given, though r²SCAN+rVV10 doesn't show it to stay at 250 or 400 or 550 °C.", "cell": "1.54 nm², with 200 atoms in the slab and its layer, 2×2 k-points and a cutoff of 510 eV", "doubts": ["Some of these results are doubtful; see the notes after them."], "not_searched": ["The products of scission of its Mo–Cl bond didn't keep their bonds as DFT relaxed them."], "whole_molecule": {"held_by": "the charge that it has traded with the surface, with no bond or hydrogen bond, going by distances", "shortest_distances_Å": {"its Cl to an inhibitor's H": 2.59}, "height_of_its_Mo_above_the_undisturbed_layer's_highest_heavy_atom_Å": 1.5, "bader_charge_of_the_bound_molecule_e": -0.89, "binding_energy_eV": {"r²SCAN+rVV10": -2.23, "rev-vdW-DF2": -1.7, "optB88-vdW": -1.92, "spread": "0.53 eV (24%)"}, "vibrations": "estimated", "desorption": {"log10_prefactor_per_second_at_400_C": 16.8, "log10_rate_constant_per_second": {"r²SCAN+rVV10": [-3.3, 1.2, 4.1], "rev-vdW-DF2": [1.8, 5.2, 7.3], "optB88-vdW": [-0.2, 3.6, 6.0], "spread": [5.1, 4.0, 3.2]}}}, "fastest_reaction_by_r²SCAN+rVV10_at_400_C": {"doubts": ["Some of these results are doubtful; see the notes after them."], "sort": "an attack at the S that anchors the inhibitor, with a ligand going to the face's Mo", "reaction_energy_eV": {"r²SCAN+rVV10": -4.33, "rev-vdW-DF2": -4.27, "optB88-vdW": -4.29, "spread": "0.06 eV (1%)"}, "vibrations": "estimated", "log10_prefactor_per_second_at_400_C": 12.2, "notes_on_the_results": {"doubts": ["A constrained structure stands in for its transition state, so its rate is rough.", "Its top is a structure with the whole precursor held where its way in between the inhibitors was hardest in the learned potential. That top, and so the barrier, are those of getting in between the inhibitors, and not of the change in bonds.", "The surface without what leaves was built afresh from the undisturbed layer, which gave a lower form than the search's own. No path to that form was searched.", "Other bonds changed too, or an inhibitor was pushed up, and the energies include that."]}}, "notes_on_the_results": {"doubts": ["The whole precursor binds more strongly once it has entered between the inhibitors, which is listed as a reaction.", "The bound precursor is partly or wholly an ion, with no bond to the face or the layer. Such ions repel, so this binding holds only for about one to a cell, and doesn't show that they would fill the sites. No hybrid checked that transfer of charge, which semilocal functionals tend to overstate."]}}}, "comparison": {"about": "These are calculated steps on ideal slabs, and no forecast of whether or where a film grows, even where the methods agree. A rule that we built on such steps called 22 of 50 published cases of selective deposition rightly (44%), where always saying “no selectivity” gets 25. What follows comes from the same states as the rates above. The precursor's uptake is how often an empty site gains it for at least a second. Where the bound molecule stays that long, every collision is assumed to count, less any that a calculated saddle before that state turns back. Otherwise it's the collisions times the chance of its likeliest reaction that leaves its central atom there. It has a range where a product can fall back or carry that atom off, or where the whole molecule, if it ignored its neighbours, would fill most sites but leaves within a second, as the further step that uses that state up takes a second or no time. Where r²SCAN+rVV10 has a by-product leave within that second, its calculated exit is the further step, and gives no range. By our own criterion the inhibitor stays where a lone molecule takes the layer's form within 100 s at 100 Pa, and then can't return to the gas within a second. A form that loses an H to a metal, or an acidic one to a bare metallic nitride's N or a metal's adsorbed O (whose hop to the metal is assumed), stays instead unless it's over 0.2 eV uphill in free energy, with that H adsorbed or gone as H₂ at 0.1 Pa, and always where we lack the H's energy. The layer is then taken to be complete, unless heat removes one of its molecules, or takes one over the top of a scission on a metal (other than a β hydrogen's), within a second, which may only thin it, and the precursor then has no rate. Nor has it where a form that wouldn't last crosses such a top, or loses one of two fragments other than H, sooner than it returns to the gas. Otherwise, where no form stays the surface is taken to be clean, though a few molecules may still break there, and where only another form does, whose layer wasn't calculated, the precursor has no rate. A layer is full by our own cut-off on what a further molecule gains, and a missing molecule's site is as it was before the inhibitor came. Further bonds, cross-links and reactions of a molecule's leftover ligands are left out, and only a few sorts of loss were searched. A form that has given off a by-product is assumed not to return, though on a hydroxylated oxide it might, by taking a neighbouring OH's proton.", "the_inhibitor's_fate": {"Mo(110)": {"r²SCAN+rVV10": ["thins or decomposes", "thins or decomposes", "thins or decomposes"], "rev-vdW-DF2": ["thins or decomposes", "thins or decomposes", "thins or decomposes"], "optB88-vdW": ["thins or decomposes", "thins or decomposes", "thins or decomposes"]}, "H-terminated SiC": {"r²SCAN+rVV10": ["reacts too slowly to stay", "reacts too slowly to stay", "reacts too slowly to stay"], "rev-vdW-DF2": ["reacts too slowly to stay", "reacts too slowly to stay", "reacts too slowly to stay"], "optB88-vdW": ["reacts too slowly to stay", "reacts too slowly to stay", "reacts too slowly to stay"], "HSE06-D3(BJ)": ["reacts too slowly to stay", "reacts too slowly to stay", "reacts too slowly to stay"], "ωB97M-V": ["reacts too slowly to stay", "reacts too slowly to stay", "reacts too slowly to stay"]}}, "log10_of_the_precursor's_uptake_on_Mo(110)_over_that_on_H-terminated SiC": {"without the inhibitor": {"r²SCAN+rVV10": ["16.0 to 20.3", "13.4 to 16.8", "11.8 to 14.5"], "rev-vdW-DF2": ["15.4 to 21.9", "13.0 to 18.0", "11.4 to 15.5"], "optB88-vdW": ["14.3 to 20.4", "12.1 to 16.9", "10.7 to 14.6"], "spread": [1.7, 1.3, 1.1]}}, "at_400_C": {"without the inhibitor": "By r²SCAN+rVV10, on Mo(110) the precursor binds by 6.8 eV and stays, and is assumed to be taken up at every collision, which is an upper limit, as any barrier on its way in is left out. On H-terminated SiC the precursor is taken up by reacting (Si–H* + MoCl₅ → Si–MoCl₄* + HCl), at under 10^-10 s⁻¹, or at about 10^-9 s⁻¹ if the product of another path (Si–H* + MoCl₅ → Si–Cl* + MoHCl₄), which can fall back or desorb, is used up at once. On H-terminated SiC the top is no saddle, so the rate is rough. Its calculated uptake is at least tenfold faster on Mo(110) by all 3 methods."}}, "run_times": {"about": "Measured hours of all the calculations that this pair draws on, most of which other records share. A card is a GPU.", "programs": ["dft", "dft", "PET-MAD-S 1.6.0", "simple-dftd3 1.7"], "r²SCAN+rVV10": {"core_hours": 1857.52}, "rev-vdW-DF2": {"core_hours": 297.29}, "optB88-vdW": {"core_hours": 253.31}, "HSE06-D3(BJ)": {"core_hours": 24.44}, "ωB97M-V": {"core_hours": 20.83}, "searches, and other runs": {"core_hours": 702.4, "card_hours": 0.19}}}